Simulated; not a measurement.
{"formula": "NbRhGe", "space_group": "F-43m", "property": "point defect", "of": {"defect": "B on Ge's site"}, "method": {"name": "r²SCAN supercell at one k-point, searched from several starting structures in PBEsol, corrected for its size, and set against HSE06's band edges", "program": "VASP 6.6.1, with our DFT code for the band edges and the permittivity, and pydefect 0.10.1 for the correction", "known_error": "Twenty-four acceptors' levels were 0.26 eV from measured ones on average, and mostly too deep; formation energies were 0.5 eV off for Schottky and Frenkel pairs, nearly all in halides, and a like calculation of neutral oxygen vacancies was 0.8 eV off."}, "notes": ["Charges from +1 to −1 were calculated, in a supercell of 48 atoms whose images lie 10.3 Å apart. There, at one mean-value k-point, away from Γ, VASP relaxed nine defect structures with PBEsol, and then, with r²SCAN, the best at each charge that the defect held. A relaxation stops, often at its first step in the second functional, once it is predicted to gain under 4 meV more in the first or 8 meV in the second, and that gain is counted. One that runs out of steps may have up to 50 meV left. The size correction (after Kumagai and Oba) uses a static permittivity of 29.", "This method has missed carriers that trap themselves on low-spin Co in its oxides, so it may miss one on Rh here, and a level near a band edge may in truth be deeper.", "Only the nearest neighbours are listed, so longer bonds may be left out.", "The remaining notes are on the crystal's structure and ground state.", "In an intermetallic compound, boride, carbide or silicide of a transition metal, the gap in r²SCAN can be too wide as well as too narrow."], "caution": "Some of these results are doubtful; see the notes after them.", "values": {"host_band_gap_eV": 1.34, "stable_charges": [0, -1], "further_charges_may_be_stable": true, "transition_levels": [{"charges": "0/-1", "above_valence_band_eV": null, "below_conduction_band_eV": null}], "formation_energy_with_fermi_level_at_valence_band_top_eV": {"0": 3.65, "-1": 3.67}, "formation_energy_with_fermi_level_in_mid_gap_eV": 3.0, "growth_for_these_energies": {"favours_the_defect": "most", "chemical_potentials_from_elements_at_0_K_eV": {"B": -0.83, "Ge": -0.63}, "in_equilibrium_with": ["solid RhGe from the Materials Project", "solid NbRh₃ from the Materials Project", "solid NbB from the Materials Project"]}, "unpaired_electrons": {"0": 1, "-1": 0}}, "structure": {"cell": {"a": 5.94}, "sites": [["Nb", "4a", 0, 0, 0], ["Rh", "4c", 0.25, 0.25, 0.25], ["Ge", "4b", 0.5, 0.5, 0.5]], "relaxed_in": "r²SCAN", "starting_structure": "a guess, made by putting other elements into a known structure and scaling its cell"}, "ground_state": {"method": "r²SCAN", "program": "our DFT code", "energy_above_hull_meV_per_atom": 7, "magnetic_order": "none"}, "notes_on_the_results": {"notes": ["Aligned by the mean electrostatic potential, HSE06's valence-band top lies 0.30 eV below r²SCAN's, and its conduction-band bottom 0.17 eV above r²SCAN's, whose gap is 0.87 eV with the supercell's settings. Unless it is said below, a deep level stays put while those edges move, so its depth changes by that edge's shift.", "At a charge of 0 the hole has a wide orbital made of the band's own states, so that hole's energy is counted from the valence-band top, and moves with it from r²SCAN to HSE06. It isn't clear whether one of its orbitals shifts with a band edge from r²SCAN to HSE06, which leaves its donor level (between 1.02 and 1.34 eV below the conduction-band bottom) and its acceptor level (between 0.01 and 0.33 eV above the valence-band top) unsettled.", "At a charge of −1, it has 4 Rh at 2.52 Å and 6 Nb at 2.90 to 2.92 Å, where Ge had 4 Rh at 2.57 Å and 6 Nb at 2.97 Å. At a charge of 0, with one unpaired electron and 54% of the atoms' spin on four Nb and one B, it has 4 Rh at 2.39 to 2.87 Å and 6 Nb at 2.74 to 3.16 Å, where Ge had 4 Rh at 2.57 Å and 6 Nb at 2.97 Å, and lies 0.3 Å off the site.", "These further numbers aren't settled. A state at a charge of +1 isn't counted, since a carrier is too loosely held for this method to be trusted on its energy. If it is counted, then by r²SCAN's own states, at +1, 0 and −1, (+1/−1) lies 0.03 eV above the valence-band top. A carrier in a wide orbital is counted from its band edge there, and moves with it from r²SCAN to HSE06. The energy of so spread a hole depends on the cell. At its one k-point, the perfect crystal's highest filled level lies 0.20 eV below the valence-band top.", "These numbers aren't settled, and are only for information. Counted from the valence-band top, the runs put the level (0/−1) at 0.01 eV.", "The remaining notes are on the crystal's structure and ground state.", "The crystal lies 7 meV per atom above another structure of this formula, one from the Materials Project in space group Pnma."]}, "run_times": {"this_property": ["Our DFT code, r²SCAN single point (3 atoms, 6×6×6 k-mesh): 5 s on 4 vCPUs (Intel Xeon).", "Our DFT code, HSE06 single point with band energies (3 atoms, 7×7×7 k-mesh, bands at 3 k-points): 23 s on 16 vCPUs (Intel Xeon).", "Our DFT code, r²SCAN single point with band energies (3 atoms, 7×7×7 k-mesh, bands at 4 k-points): 6 s on 4 vCPUs (Intel Xeon).", "Our DFT code, r²SCAN DFPT Γ-point phonons, permittivity and Born charges with their ground state (3 atoms, 432 k-points, 1,024-point k-mesh for the density and further k-points of its own for the field's response): 32 s on 4 vCPUs (Intel Xeon).", "pydefect, finite-size charge corrections, 8 runs: 2 to 3 s each on 4 vCPUs (AMD EPYC), summing to 18 s.", "Its runs, timed or not, include those on the perfect crystal, and any on an element, but not those behind its hull of competing phases."]}}